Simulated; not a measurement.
{"material": "amorphous SiO₂/largely crystalline HfO₂ with an oxide layer of C, at 3.6×10¹⁴ cations/cm²", "family": "thinner and thicker dipole layers between amorphous silica and largely crystalline hafnia", "design": {"dopant": "C", "codopant": null, "share": 50, "cations": 4}, "added_cations_1e14_per_cm2": {"C": 3.63}, "method": "Learned potentials made this structure. NEP89 quenched the two films, and PET-MAD relaxed them, and then, with every mass set to 25 u, melted the middle of the stack at 5000 K, held it at 3200 K for 4.5 ps, cooled it to 1400 K in 9 ps and then to 100 K, and relaxed it. r²SCAN at 500 eV (PAW, Γ point, dipole correction) then relaxed it for up to 12 steps, towards 0.12 eV/Å. Atoms tagged 0 stayed where the potentials put them, and those tagged 2 moved as one body. The undoped stacks' and crystalline oxides' values were calculated beforehand in the DFT code, with the same PAW files. A threshold shift is the vacuum step of a blank, which is the same stack with a layer of HfO₂, less this stack's. In trials with C alone, at eight cations a cell, no chain of bonds joined the silica to the hafnia in 12 of 16 cells. The shift of such a cell is that of two separate faces with the oxide between them, and not of a bonded gate stack. About half of the carbon was free CO₂. The blank's layer has as many cations as this one. What HSE06 adds to the blank is taken from a blank with eight. No cell was tested for whether bonds still join the silica to the hafnia.", "check_against_measurements": "At this dose the method failed its check. With La, Al and Y, mean shifts from the blank were 0.165 V off, where predicting no shift gives 0.166, though the three came out in the measured order. From the stack with no layer, which wasn't the check's zero, they were 0.05 V off. The measured values were interpolated or scaled from other doses, and the other elements and quantities are unchecked at this one. No measured shift was compared for C.", "limits": "There is no silicon channel, gate metal or fixed charge, and the layer was put at the interface by hand. The potentials have no explicit long-range electrostatics. PET-MAD's energies favour large dipoles more than r²SCAN's do, so it probably exaggerates differences between layers. The slab's free faces can set its gap. The melt's height is fixed by an assumed volume for each oxide, which the added thickness mostly repeats.", "note": "This is one small glass. Its step scatters from glass to glass by 0.6 to 1.2 V, depending on the layer, so only the mean of many is a prediction. A state's shares are as the DFT code divides it among the atoms, and another division would give other shares.", "zero_of_the_shifts": "The blank only adds HfO₂ to HfO₂, which should shift nothing, yet its vacuum step lies 0.21 ± 0.05 V from that of the stack with no layer, for an unknown cause. So the zero of these shifts is unsure by about that much, and those from the blank were mostly more negative than the measured ones.", "r2SCAN": {"vacuum_step_hafnia_less_silica_eV": -0.856, "slab_gap_eV": 4.558, "highest_filled_state_shares": {"Si": 0.0, "O": 0.94, "Hf": 0.05, "C": 0.01}, "lowest_empty_state_shares": {"Si": 0.0, "O": 0.4, "Hf": 0.6, "C": 0.0}, "threshold_shift_V": -0.156, "largest_force_left_eV_per_angstrom": 0.479, "dopants": {"C": {"effective_coordination_number": 2.34, "oxygen_bond_angstrom": 1.214, "share_of_its_oxygens_on_Si": 0.3, "share_of_its_oxygens_on_Hf": 0.4}}, "Si_O_Si_bridges": 45, "oxygens_on_one_Si": 6, "O_O_bonds": 0}, "structure_from_the_learned_potentials": {"cell_angstrom": [10.5, 10.5, 28.0], "elements": "Si O Si Si Si O O O O Si O O Si O O O O O Si O O Si O O Si Si O Si O Si O O O O Si O O Si O Si O O O Si Si O Si Si Si O Si O O O Si O O O O O O O O Si O O O O O Si O O Hf O Hf O O O O O O Hf O O O Hf Hf O Hf O O Hf Hf Hf O O Hf O Hf O O Hf Hf Hf O Hf O O O Hf O O Hf Hf Hf O O O O O O Hf O O Hf O O O O O O O O O O Hf O O Hf Hf O O O O O O C O C O C C O O O O", "tags": "000010011100010000011100110110011101101110000110110000111001101111001000221212122212212122222111211121122122221122122121122111222221111112111111111111111111", "positions_angstrom": [[8.664, 9.329, 6.032], [10.185, 8.838, 5.971], [7.684, 6.596, 5.885], [7.259, 2.282, 8.31], [8.406, 9.568, 12.649], [2.057, 10.131, 5.953], [5.978, 1.662, 7.517], [3.066, 5.828, 11.6], [5.303, 7.389, 11.488], [2.836, 2.385, 8.868], [9.453, 3.037, 5.038], [3.985, 9.291, 7.428], [4.941, 5.082, 6.058], [8.804, 0.287, 11.694], [10.035, 4.465, 7.287], [1.264, 8.725, 8.016], [8.048, 9.364, 7.552], [1.68, 3.224, 8.084], [7.469, 8.053, 8.351], [8.956, 3.884, 13.733], [3.632, 7.348, 9.447], [1.508, 0.175, 13.933], [6.226, 5.941, 5.542], [8.746, 0.332, 5.421], [5.294, 4.33, 8.933], [4.236, 6.459, 10.703], [8.416, 2.32, 7.195], [9.342, 0.841, 10.297], [4.228, 3.147, 8.956], [5.539, 1.998, 5.971], [4.389, 0.881, 5.701], [0.848, 6.521, 12.659], [1.1, 8.464, 10.833], [8.05, 1.46, 9.504], [3.386, 0.126, 6.742], [2.462, 2.103, 10.389], [0.404, 5.204, 9.656], [2.026, 5.938, 5.905], [8.532, 10.061, 14.161], [6.209, 8.618, 10.918], [6.789, 3.711, 8.881], [6.88, 1.986, 5.048], [7.811, 8.13, 5.283], [4.512, 8.522, 8.729], [0.859, 4.606, 8.201], [10.453, 1.943, 10.783], [1.371, 2.243, 11.563], [1.22, 8.806, 6.395], [1.915, 5.267, 12.596], [5.16, 5.229, 10.233], [9.922, 4.499, 5.658], [8.8, 5.603, 5.262], [1.813, 5.718, 7.506], [5.887, 7.891, 8.21], [0.519, 8.092, 12.333], [1.37, 3.792, 12.135], [6.854, 9.219, 12.276], [4.932, 5.23, 7.661], [3.539, 5.602, 5.439], [10.053, 10.093, 9.476], [1.881, 1.109, 12.631], [0.9, 5.006, 5.142], [5.12, 9.453, 9.989], [0.387, 8.69, 9.388], [7.535, 8.28, 9.972], [9.406, 8.298, 12.39], [4.967, 3.49, 5.747], [1.839, 7.519, 5.652], [1.151, 9.173, 13.371], [8.409, 1.913, 5.624], [7.998, 6.759, 7.499], [3.024, 1.074, 7.986], [6.169, 5.268, 21.436], [7.281, 3.518, 21.146], [4.652, 10.42, 18.787], [10.002, 0.016, 20.948], [8.441, 6.753, 17.647], [7.612, 1.769, 22.96], [0.384, 1.14, 14.604], [4.803, 1.765, 22.912], [10.001, 3.511, 20.944], [3.505, 0.015, 22.535], [9.016, 5.86, 10.648], [2.033, 0.014, 21.143], [7.282, 0.02, 21.146], [1.925, 9.213, 17.146], [0.917, 1.765, 21.425], [6.026, 5.328, 19.313], [0.919, 8.765, 21.428], [2.361, 8.766, 22.958], [2.36, 1.768, 22.951], [8.757, 3.515, 22.533], [0.919, 5.264, 21.426], [10.092, 3.338, 18.744], [5.328, 6.995, 14.337], [2.524, 5.153, 14.1], [6.17, 8.769, 21.434], [5.913, 8.729, 19.336], [6.984, 5.277, 17.556], [5.761, 3.614, 17.311], [4.753, 0.018, 20.952], [4.555, 6.982, 18.88], [7.027, 1.985, 17.681], [8.756, 0.018, 22.535], [7.614, 5.266, 22.962], [1.884, 1.874, 16.632], [10.055, 1.766, 22.904], [4.803, 5.267, 22.911], [2.031, 7.015, 21.144], [6.167, 1.768, 21.435], [0.503, 0.188, 17.099], [7.739, 5.049, 15.321], [3.506, 7.014, 22.536], [3.503, 3.515, 22.535], [9.864, 10.472, 18.848], [10.0, 7.014, 20.944], [4.803, 8.765, 22.908], [3.047, 0.444, 17.77], [2.36, 5.265, 22.957], [2.559, 3.146, 15.131], [0.615, 1.671, 19.375], [8.759, 7.016, 22.536], [7.613, 8.772, 22.962], [8.253, 3.883, 18.105], [10.195, 7.149, 18.664], [3.401, 5.453, 18.951], [4.752, 7.016, 20.951], [10.055, 5.263, 22.901], [4.752, 3.516, 20.953], [2.032, 3.517, 21.14], [10.055, 8.761, 22.904], [3.637, 4.923, 15.992], [0.84, 8.907, 19.219], [8.734, 8.724, 19.201], [6.168, 0.008, 17.492], [7.313, 8.614, 17.775], [0.303, 5.253, 19.166], [7.281, 7.019, 21.151], [9.241, 0.653, 15.601], [4.324, 3.712, 18.804], [2.419, 10.37, 15.278], [3.534, 8.564, 18.23], [7.85, 1.977, 15.896], [8.58, 1.545, 18.85], [2.794, 2.936, 18.004], [0.175, 2.834, 16.926], [6.081, 7.692, 14.845], [5.866, 7.022, 17.328], [9.901, 6.103, 9.897], [8.681, 9.901, 17.046], [8.354, 4.437, 14.533], [2.951, 4.388, 15.147], [6.868, 8.388, 15.362], [0.791, 7.6, 17.049], [10.029, 7.263, 9.201], [5.512, 1.81, 19.243]]}, "structure_after_r2SCAN": {"cell_angstrom": [10.5, 10.5, 28.0], "elements": "Si O Si Si Si O O O O Si O O Si O O O O O Si O O Si O O Si Si O Si O Si O O O O Si O O Si O Si O O O Si Si O Si Si Si O Si O O O Si O O O O O O O O Si O O O O O Si O O Hf O Hf O O O O O O Hf O O O Hf Hf O Hf O O Hf Hf Hf O O Hf O Hf O O Hf Hf Hf O Hf O O O Hf O O Hf Hf Hf O O O O O O Hf O O Hf O O O O O O O O O O Hf O O Hf Hf O O O O O O C O C O C C O O O O", "tags": "000010011100010000011100110110011101101110000110110000111001101111001000221212122212212122222111211121122122221122122121122111222221111112111111111111111111", "positions_angstrom": [[8.664, 9.329, 6.032], [10.185, 8.838, 5.971], [7.684, 6.596, 5.885], [7.259, 2.282, 8.31], [8.277, 9.597, 12.636], [2.057, 10.131, 5.953], [5.978, 1.662, 7.517], [2.985, 5.903, 11.561], [5.288, 7.392, 11.463], [2.828, 2.384, 8.872], [9.453, 3.037, 5.038], [3.985, 9.291, 7.428], [4.941, 5.082, 6.058], [8.855, 0.263, 11.686], [10.035, 4.465, 7.287], [1.264, 8.725, 8.016], [8.048, 9.364, 7.552], [1.68, 3.224, 8.084], [7.469, 8.053, 8.351], [7.974, 4.186, 13.316], [3.618, 7.352, 9.422], [1.003, 0.38, 13.829], [6.226, 5.941, 5.542], [8.746, 0.332, 5.421], [5.28, 4.326, 8.937], [4.2, 6.471, 10.687], [8.416, 2.32, 7.195], [9.301, 0.847, 10.267], [4.226, 3.132, 8.964], [5.539, 1.998, 5.971], [4.389, 0.881, 5.701], [0.739, 6.601, 12.64], [0.97, 8.496, 10.833], [7.977, 1.424, 9.505], [3.386, 0.126, 6.742], [2.397, 2.142, 10.386], [0.387, 5.275, 9.619], [2.026, 5.938, 5.905], [8.263, 10.094, 14.142], [6.164, 8.64, 10.878], [6.779, 3.714, 8.872], [6.88, 1.986, 5.048], [7.811, 8.13, 5.283], [4.512, 8.522, 8.729], [0.859, 4.606, 8.201], [10.352, 2.031, 10.671], [1.237, 2.351, 11.49], [1.22, 8.806, 6.395], [1.802, 5.358, 12.521], [5.103, 5.215, 10.243], [9.922, 4.499, 5.658], [8.8, 5.603, 5.262], [1.813, 5.718, 7.506], [5.887, 7.891, 8.21], [0.324, 8.152, 12.313], [1.238, 3.907, 12.029], [6.732, 9.355, 12.189], [4.932, 5.23, 7.661], [3.539, 5.602, 5.439], [10.029, 10.137, 9.406], [1.648, 1.237, 12.6], [0.9, 5.006, 5.142], [5.074, 9.474, 9.966], [0.339, 8.72, 9.358], [7.509, 8.308, 9.967], [9.202, 8.266, 12.37], [4.967, 3.49, 5.747], [1.839, 7.519, 5.652], [0.824, 9.326, 13.316], [8.409, 1.913, 5.624], [7.998, 6.759, 7.499], [3.024, 1.074, 7.986], [5.2, 5.568, 21.025], [6.311, 3.818, 20.734], [3.679, 10.718, 18.431], [9.033, 0.316, 20.537], [7.478, 7.12, 17.146], [6.642, 2.069, 22.548], [-0.194, 1.386, 14.282], [3.833, 2.065, 22.5], [9.032, 3.811, 20.533], [2.535, 0.315, 22.124], [8.852, 5.797, 10.382], [1.063, 0.314, 20.732], [6.313, 0.32, 20.735], [0.945, 9.394, 16.976], [-0.052, 2.065, 21.014], [5.131, 5.622, 18.842], [-0.05, 9.065, 21.016], [1.391, 9.066, 22.546], [1.39, 2.068, 22.54], [7.788, 3.815, 22.122], [-0.05, 5.564, 21.015], [9.133, 3.649, 18.336], [3.924, 8.081, 13.977], [2.498, 5.199, 13.995], [5.2, 9.069, 21.023], [5.012, 9.041, 18.908], [6.061, 5.558, 17.05], [4.95, 3.788, 16.89], [3.784, 0.318, 20.54], [3.676, 7.236, 18.47], [6.13, 2.11, 17.168], [7.787, 0.318, 22.123], [6.644, 5.566, 22.551], [0.98, 2.036, 16.457], [9.085, 2.066, 22.493], [3.834, 5.567, 22.499], [1.062, 7.315, 20.733], [5.197, 2.068, 21.024], [-0.495, 0.358, 16.74], [6.542, 5.3, 14.763], [2.536, 7.314, 22.125], [2.533, 3.815, 22.124], [8.833, 10.848, 18.48], [9.03, 7.314, 20.533], [3.834, 9.065, 22.496], [1.922, 0.686, 17.744], [1.391, 5.565, 22.545], [1.927, 3.314, 15.045], [-0.346, 1.951, 18.943], [7.79, 7.316, 22.124], [6.644, 9.072, 22.55], [7.455, 4.314, 17.538], [9.182, 7.418, 18.253], [2.507, 5.735, 18.663], [3.782, 7.316, 20.54], [9.086, 5.564, 22.49], [3.782, 3.816, 20.541], [1.063, 3.817, 20.728], [9.086, 9.061, 22.492], [2.891, 5.035, 16.127], [-0.147, 9.19, 18.828], [7.782, 9.042, 18.708], [5.026, 0.298, 16.975], [6.337, 8.972, 17.318], [-0.663, 5.551, 18.769], [6.312, 7.319, 20.74], [8.57, 1.15, 15.327], [3.417, 4.012, 18.32], [1.737, 10.666, 15.273], [2.627, 8.813, 17.882], [6.998, 2.329, 15.393], [7.609, 2.009, 18.554], [1.781, 3.213, 17.783], [-0.851, 2.894, 16.483], [4.86, 8.534, 14.471], [4.946, 7.348, 16.862], [9.814, 6.114, 9.769], [7.504, 10.64, 16.799], [7.27, 4.698, 14.061], [2.43, 4.489, 15.128], [5.818, 9.009, 14.946], [-0.152, 7.794, 16.693], [9.958, 7.313, 9.148], [4.588, 2.076, 18.826]]}, "run_times": ["melt and quench of 2 cells with the learned potential PET-MAD, 64 runs (156 atoms): 2,138 to 4,787 s each on 4 vCPUs (AMD EPYC, Intel Xeon).", "r²SCAN relaxation, 121 runs (156 atoms): 128 to 679 s each on 16 vCPUs (AMD EPYC, Intel Xeon).", "HSE06 single point, 3 runs (156 atoms): 426 to 552 s each on 16 vCPUs (AMD EPYC)."]}